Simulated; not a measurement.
{"formula": "Zr4CuGa", "space_group": "P4/mcc", "property": "plasma frequency and Fermi velocity", "method": {"name": "r²SCAN", "program": "The DFT code and BoltzTraP2 26.3.1", "known_error": "In our tests on 28 metals, its plasma frequencies missed the measured ones by 13% in the median and were mostly too high, most of all in the magnets Fe and FeSn, at 1.7 and 2.6 times the measured."}, "notes": ["BoltzTraP2 interpolated the bands from 1430 irreducible k-points. The sums over the Fermi surface are at 300 K, without spin–orbit coupling. The plasma frequency is Drude's, unscreened. All electrons are taken to have one mean free path λ, which isn't calculated. Correlations that make electrons heavier are left out.", "These are the figures of the magnetic order that is given, and can change much with that order."], "caution": "The crystal's structure or ground state is in some doubt; see the notes after the results.", "values": {"plasma_frequency_eV": 2.92, "rms_fermi_velocity_1e5_m_per_s": 2.59, "resistivity_times_mean_free_path_1e-16_ohm_m2": 16.8, "lowest_plasma_frequency_eV": 2.49, "highest_plasma_frequency_eV": 3.63, "resistivity_times_mean_free_path_along_best_axis_1e-16_ohm_m2": 11.7, "resistivity_times_mean_free_path_along_worst_axis_1e-16_ohm_m2": 21.3, "spin_polarisation_of_current_percent": 8}, "structure": {"cell": {"a": 6.701, "c": 5.295}, "sites": [["Zr", "8m", 0.1535, 0.3417, 0], ["Cu", "2a", 0, 0, 0.25], ["Ga", "2c", 0.5, 0.5, 0.25]], "relaxed_in": "r²SCAN", "starting_structure": "a calculated one from the Alexandria database"}, "ground_state": {"method": "r²SCAN", "program": "dft", "energy_above_hull_meV_per_atom": 30, "magnetic_order": "ferromagnetic", "kind_of_order_is_decided_in_this_method": false}, "notes_on_the_results": {"notes": ["The plasma frequency is 2.49 eV in the ab plane and 3.63 along c, with a root mean square of 2.92.", "The resistivity times λ is 21.3 × 10⁻¹⁶ Ω m² in the ab plane and 11.7 along c, with a harmonic mean of 16.8.", "The mean plasma frequency is 2.14 eV for the majority spin and 1.98 eV for the minority spin, which add in squares. In these sums the two spins have 0.51 and 0.45 states per eV and atom, with root-mean-square velocities of 2.61 and 2.57 × 10⁵ m/s. With one relaxation time, the current's spin polarisation is 8%, in favour of the majority spin.", "The remaining notes are on the crystal's structure and ground state.", "Another structure of this formula, one from Alexandria in space group I422, lies 12 meV per atom below the crystal.", "The magnetic order is undecided, since the lowest states are too close to rank with confidence. DFT often gives a metal weak moments that the real one lacks, so this one's may not be real."]}, "run_times": {"this_property": ["r²SCAN single point with band energies, 11 runs (12 atoms, 360 k-points, spin-polarised): from 17 s (bands at 42 k-points) to 77 s (bands at 477 k-points) on 16 vCPUs, summing to 7.5 min.", "BoltzTraP2, band interpolation and Boltzmann transport, 5 runs (12 atoms): from 5 s (22 bands, 42 irreducible k-points) to 33 s (25 bands, 1,430 irreducible k-points) on 4 vCPUs (AMD EPYC), summing to 61 s.", "Together these used 2.1 vCPU-hours."]}}